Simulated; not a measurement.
{"formula": "CuMnRuO6", "space_group": "C2/c", "property": "relaxed structure and formation energy", "method": {"name": "r²SCAN+U (U = 3 eV on Cu and 1.7 eV on Mn)", "program": "dft", "known_error": "On oxides, oxysalts and halides of mono- and divalent Cu in our tests, each left out of the fit of its elements' energies, it missed measured formation enthalpies by 0.02 eV per atom on average. Its competing phases and elements may have used any of our builds. Put on one zero, their energies agreed within 0.13 meV per atom in nine of ten, but about one magnetic run in fifty ended in another state."}, "notes": ["A learned potential took the relaxation's first steps, and DFT finished it. No distortion of lower symmetry was looked for, except any that an order of spins or orbitals brings, so the crystal may be unstable against one.", "The hull is built from a list of measured and predicted phases of these elements, in the same method. Most of those were relaxed by a learned potential and then loosely by DFT, which in a few left the potential's cell as it was.", "The energies of the metals with a U, and of O₂, F₂ and Cl₂, each have a shift that is fitted to measured formation enthalpies.", "A label such as O1 counts that element's sites, in the structure's order.", "Our list of phases has no other structure of this formula, so none was compared.", "The calculation leaves out spin–orbit coupling, which is strong on Ru, and can change or remove the moments, and with them the order and any gap.", "r²SCAN+U can choose the wrong magnetic order, or give one to a crystal that really has none.", "With a U, an order of the d orbitals can distort a crystal far more than it really does."], "caution": "Some of these results are doubtful; see the notes after them.", "structure": {"cell": {"a": 4.84, "b": 8.704, "c": 8.725, "beta": 90.97}, "sites": [["Cu", "4a", 0, 0, 0], ["Mn", "4e", 0, 0.3563, 0.25], ["Ru", "4e", 0, 0.6828, 0.25], ["O", "8f", 0.1532, 0.4839, 0.8684], ["O", "8f", 0.1808, 0.1563, 0.87], ["O", "8f", 0.1806, 0.2023, 0.3642]], "relaxed_in": "r²SCAN+U (U = 3 eV on Cu and 1.7 eV on Mn)", "before_relaxation": {"source": "a calculated one from the Alexandria database", "space_group": "P-31c", "cell": {"a": 4.977, "c": 8.746}, "sites": [["Cu", "2b", 0, 0, 0], ["Mn", "2c", "1/3", "2/3", 0.25], ["Ru", "2d", "2/3", "1/3", 0.25], ["O", "12i", 0.001, 0.3528, 0.1289]]}}, "values": {"formation_energy_eV_per_atom": -1.168, "energy_above_hull_meV_per_atom": 67, "band_gap_eV": 0.0, "states_at_fermi_level_per_eV_per_atom": 0.13, "unenhanced_sommerfeld_coefficient_mJ_per_K2_per_mol_of_atoms": 0.32, "density_g_per_cm3": 5.7, "volume_Å3_per_atom": 10.21, "magnetic_order": "antiferromagnetic", "kind_of_order_is_decided_in_this_method": false, "net_moment_μB_per_formula_unit": 0.0, "dimensions_of_bonding": 3, "is_polar": false, "nearest_neighbours_Å": {"Ru–O": 1.86, "Mn–O": 1.88, "Cu–O": 1.98}, "neighbours": {"Cu": "6 O (2 at 1.98, 2 at 2.02 and 2 at 2.30 Å) [CuO₆ octahedron, uneven bonds, angles 85 to 95°]", "Mn": "6 O at 1.88 Å [MnO₆ octahedron, angles 83 to 94°]", "Ru": "6 O (2 at 1.86, 2 at 1.92 and 2 at 1.95 Å) [RuO₆ octahedron, angles 82 to 96°]", "O1": "1 Mn at 1.88 Å, 1 Ru at 1.92 Å and 1 Cu at 2.02 Å", "O2": "1 Mn at 1.88 Å, 1 Ru at 1.95 Å and 1 Cu at 1.98 Å", "O3": "1 Ru at 1.86 Å, 1 Mn at 1.88 Å (Ru–O–Mn 99°) and 1 Cu at 2.30 Å"}, "shortest_distances_of_other_pairs_Å": {"Mn–Ru": 2.84, "Cu–Mn": 3.46, "Cu–Ru": 3.52}, "lowest_mixture_of_other_formulas": [{"formula": "Mn2RuO6", "space_group": "P4_2/mnm", "share_of_atoms": 0.5, "formation_energy_eV_per_atom": -1.667, "structure_is_from": "our own calculations"}, {"formula": "CuO", "space_group": "C2/c", "share_of_atoms": 0.222, "formation_energy_eV_per_atom": -0.813, "structure_is_from": "the Materials Project"}, {"formula": "Ru2O5", "space_group": "C2/c", "share_of_atoms": 0.194, "formation_energy_eV_per_atom": -1.136, "structure_is_from": "Alexandria"}, {"formula": "O2", "share_of_atoms": 0.083}], "energy_above_that_mixture_meV_per_atom": 67}, "notes_on_the_results": {"notes": ["The states at the Fermi level are averaged over about 0.1 eV. Its bands overlap so little that this average may be what gives it most of them, so they and the Sommerfeld coefficient are only rough.", "The crystal's relaxation began in space group P-31c with 18 atoms in the primitive cell, and didn't keep that symmetry.", "Through its 6 O, Cu shares corners with 6 Mn and 6 Ru. Through its 6 O, Mn shares edges with 3 Ru, and corners with 6 Cu. Through its 6 O, Ru shares edges with 3 Mn, and corners with 6 Cu.", "The formation energy is relative to Cu's fitted energy, Mn's fitted energy, hcp Ru and O₂'s fitted energy.", "The magnetic order is undecided, since the lowest states are too close to rank with confidence.", "Occupations of the d shells' natural orbitals, out of 1 for each spin, with U = 3 eV on Cu and 1.7 eV on Mn: Cu, majority 1.00, 0.99 × 2, 0.98 × 2 and minority 1.00, 0.99 × 2, 0.95, 0.34; Mn, majority 0.99 × 2, 0.98, 0.49, 0.46 and minority 0.34, 0.33, 0.15, 0.14 × 2.", "The electrons with a U may settle in several states, and this is the lowest that a search found in this cell. The orbitals with a U have less symmetry than the starting structure, and the atoms were free to follow.", "Any gap is under 0.05 eV, as the valence and conduction bands touch or nearly do. They are at most 0.03 eV apart.", "The crystal comes out as a metal with its U, which suits insulators: a U favours moments, and an order of charges or orbitals that would open a gap can be missed."]}, "run_times": {"relaxation_and_ground_state": ["The learned potential PET-OMat, first guess at the structure, which DFT may not use (18 atoms): 9 s on 4 vCPUs (AMD EPYC).", "r²SCAN+U single point (18 atoms, 75 k-points, spin-polarised): 25 s on 4 vCPUs (AMD EPYC).", "r²SCAN+U search for the lowest filling of the orbitals, 3 runs (spin-polarised, light settings): from 29 s (36 atoms, 12 k-points) to 5.1 min (18 atoms, 18 k-points) on 4 vCPUs (AMD EPYC), summing to 7.1 min.", "r²SCAN+U single point, 18 runs: from 13 s (18 atoms, 96 k-points, light settings) to 87 s (18 atoms, 75 k-points, spin-polarised) on 4 vCPUs (AMD EPYC), summing to 9.5 min.", "r²SCAN+U single point, 33 runs (spin-polarised): from 10 s (18 atoms, 96 k-points, light settings) to 74 s (36 atoms, 128 k-points) on 16 vCPUs, summing to 11 min.", "r²SCAN+U relaxation, 7 runs (spin-polarised): from 43 s (18 atoms, 500 k-points, 2 steps) to 2.8 min (36 atoms, 108 k-points, 12 steps) on 16 vCPUs (AMD EPYC), summing to 9.7 min.", "r²SCAN+U single point with band energies, 3 runs (36 atoms, 224 k-points, spin-polarised): from 48 s (bands at 10 k-points) to 1.9 min (bands at 200 k-points) on 16 vCPUs (AMD EPYC), summing to 3.6 min.", "Together these used 7.7 vCPU-hours."]}}